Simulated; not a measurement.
{"formula": "Cs2TlI3", "space_group": "Immm", "property": "electric field gradients and quadrupole couplings", "method": {"name": "r²SCAN+rVV10", "program": "dft", "known_error": "In our tests on 74 crystals, 83 quadrupole couplings of various elements lay typically 10% from the measured ones, and within 25% four times in five, though small ones can be far off."}, "notes": ["The gradients are for atoms at rest. Vzz is the tensor's principal value of largest size. A coupling is the size of eQVzz/h, for the isotope's tabulated quadrupole moment Q (Stone, IAEA, INDC(NDS)-0833, 2021). A site's number counts its element's sites in the structure's order.", "Spin–orbit coupling is left out, which can move the gradients at and beside Tl and I. In our tests it moved some heavy elements' by next to nothing, and Bi's in Bi₂Se₃ by over half.", "We haven't compared a gradient at Tl with measurement, so the known error doesn't cover it.", "The remaining notes are on the crystal's structure and ground state.", "Without spin–orbit coupling, the gap in r²SCAN+rVV10 of a halide of Tl or Pb is typically about 10% too narrow.", "With spin–orbit coupling a gap in r²SCAN+rVV10 is usually too narrow, so it needn't be nearer the real one than the gap without."], "structure": {"cell": {"a": 5.222, "b": 7.447, "c": 15.826}, "sites": [["Cs", "4i", 0, 0, 0.329], ["Tl", "2a", 0, 0, 0], ["I", "2d", 0.5, 0, 0.5], ["I", "4j", 0.5, 0, 0.1502]], "relaxed_in": "r²SCAN+rVV10", "starting_structure": "a calculated one from the Alexandria database"}, "values": {"sites": {"Cs": {"Vzz_1e21_V_per_m2": 1.62, "asymmetry": 0.14, "isotope": "133Cs", "quadrupole_coupling_size_MHz": 0.134, "highest_NQR_line_MHz": 0.029}, "Tl": {"Vzz_1e21_V_per_m2": 5.46, "asymmetry": 0.6}, "I1": {"Vzz_1e21_V_per_m2": 10.8, "asymmetry": 0.32, "Vzz_axis": "along b (towards a neighbouring Tl)", "isotope": "127I", "quadrupole_coupling_size_MHz": 179, "highest_NQR_line_MHz": 52.7}, "I2": {"Vzz_1e21_V_per_m2": -6.12, "asymmetry": 0.44, "Vzz_axis": "along b (towards a neighbouring Cs)", "isotope": "127I", "quadrupole_coupling_size_MHz": 102, "highest_NQR_line_MHz": 29.5}}}, "ground_state": {"method": "r²SCAN+rVV10", "program": "dft", "energy_above_hull_meV_per_atom": 51, "magnetic_order": "none"}, "notes_on_the_results": {"notes": ["By Löwdin's projections, I1's p orbital along the axis of Vzz holds 1.75 electrons, and the two across it 1.80 each on average; I2's p orbital along the axis of Vzz holds 1.80 electrons, and the two across it 1.77 each on average. These counts move charge from anions to cations, so they compare only between sites with like neighbours, and to about 0.03 electron. In our tests an imbalance of under 0.2 electron followed the gradient poorly."]}, "run_times": {"this_property": ["r²SCAN+rVV10 single point with electric field gradients (6 atoms, 135 k-points): 30 s on 4 vCPUs (Intel Xeon).", "r²SCAN+rVV10 single point (6 atoms, 135 k-points): 32 s on 4 vCPUs (Intel Xeon).", "Together these used 4.1 vCPU-minutes."]}}